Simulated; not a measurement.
{"material": "amorphous As₃₁Sb₃₁Se₃₈", "family": "infrared chalcogenide glasses", "design": {"base": "Se", "second": "As", "second_percent": 31, "third": "Sb", "third_percent": 31, "fourth": null, "fourth_percent": 0}, "nominal_atomic_percent": {"As": 31.0, "Sb": 31.0, "Se": 38.0}, "method": "One cell of this glass, which learned potentials quenched from the melt and DFT then relaxed. One cell's values scatter about the glass's. The melts were cooled under a load, which was chosen to bring six trial glasses near their measured densities. So fast a quench leaves more disorder than a real glass has, and the composition may really crystallise or unmix. VASP then calculated the cells in r²SCAN+rVV10 at one k-point, without spin. A cell counts as relaxed if no force is over 0.15 eV/Å. A learned potential proposes how the ions follow a strain or a field, and directions in which it slides are pinned. That can leave one cell's modulus a fifth too high. The moduli are Voigt's averages, an upper bound. Neighbours are counted within 0.4 Å of the sum of their covalent radii but not across four-membered rings, and their means are over the atoms. The mean bond length averages each kind of bond's median. The formation energy is from the elements' crystals and molecules, whose runs had their own cutoff and k-meshes, with no correction. The electrons' responses are plain r²SCAN's. The spectrum is of independent electrons on a finer mesh, with the empty bands raised by HSE06's shift. Tauc's line is fitted where α is 100,000 to 400,000 per cm. The index is at 1550 nm, from that spectrum alone. The index leaves out the defects' absorption, below the Tauc gap or under 0.25 eV in r²SCAN. A nearly gapless cell's index can be a fifth from the others'.", "check_against_measurements": {"summary": "Against measurements on chalcogenide films and glasses, this method's mean error, and its root-mean-square error in a change, were: density 3% low and 4% (32 cases, and 1 with no value); Young's modulus 14% low and 20% (32 cases); index 7% high and 11% (18 cases); dielectric constant κ 4% high and 24% (8 cases, and 2 with no value); Tauc gap 22% low and 29% (27 cases). Over amorphous materials of all sorts, they were 1% high and 2% for 50 bond lengths, and 1% high and 13% for 53 coordination numbers. Between like materials the Tauc gap did no better than predicting no change. There were too few cases to judge dielectric constant κ. No formation energy or thermal conductivity was compared.", "properties": {"density": {"bar": "met", "least_change_taken_as_resolved": "10%"}, "Young's modulus": {"bar": "missed, with an error in a change of 20%, against a bar of 13% and 44% for predicting no change", "least_change_taken_as_resolved": "22%"}, "refractive index": {"bar": "missed, with an error in a change of 11%, against a bar of 3.5% and 22% for predicting no change", "least_change_taken_as_resolved": "13%"}, "mean bond length": {"bar": "missed, with an error in a change of 2.7% among films, against a bar of 2% and 22% for predicting no change", "least_change_taken_as_resolved": "4%"}, "mean coordination number": {"bar": "missed, with an error in a change of 13% (15% among films), against a bar of 10% and 69% for predicting no change", "least_change_taken_as_resolved": "17%"}}, "failed": {"Tauc gap, between like materials": "an error in a change of 29%, against a bar of 9% and 24% for predicting no change"}}, "atoms_in_the_cell": {"As": 31, "Sb": 31, "Se": 38}, "density_g_per_cm3": 5.223, "youngs_modulus_gpa": 22.131, "mean_coordination": 2.66, "mean_bond_length_angstrom": 2.603, "formation_energy_ev_per_atom": -0.052, "static_dielectric_constant": 24.93, "refractive_index": 3.911, "tauc_gap_ev": 0.914, "bulk_modulus_gpa": 18.088, "shear_modulus_gpa": 8.538, "electronic_dielectric_constant": 13.038, "hse06_gap_between_levels_at_gamma_ev": 0.987, "failures": [], "structure_from_the_learned_potential": {"cubic_cell_side_angstrom": 14.177, "positions_angstrom": {"As": [[3.496, 2.04, 6.243], [7.462, 0.913, 7.951], [3.107, 13.576, 4.116], [4.287, 13.081, 9.615], [9.726, 1.283, 6.987], [8.154, 9.147, 8.517], [9.236, 9.869, 6.436], [3.726, 10.44, 1.875], [10.864, 6.147, 12.807], [7.699, 12.698, 8.596], [6.541, 0.433, 5.633], [9.218, 10.136, 10.479], [1.087, 8.167, 10.468], [6.169, 4.154, 6.588], [12.743, 4.145, 1.344], [4.851, 12.101, 3.291], [13.338, 5.999, 12.75], [4.23, 13.843, 6.351], [2.493, 0.593, 9.721], [9.951, 12.288, 9.664], [8.205, 12.095, 6.259], [11.663, 1.155, 8.489], [2.2, 4.399, 0.648], [13.662, 6.219, 10.334], [5.499, 2.529, 4.851], [4.833, 2.861, 8.144], [5.338, 1.422, 13.288], [3.705, 8.795, 3.757], [2.97, 2.81, 2.38], [10.226, 13.509, 5.599], [7.52, 10.278, 12.805]], "Sb": [[4.981, 8.019, 8.724], [4.462, 5.858, 5.364], [5.702, 9.934, 5.169], [11.598, 10.979, 7.014], [10.363, 13.258, 12.248], [13.413, 1.844, 6.541], [3.816, 4.734, 9.869], [8.772, 14.17, 3.426], [13.049, 1.946, 2.833], [2.485, 0.474, 1.11], [5.543, 7.745, 2.02], [11.586, 3.547, 9.726], [0.505, 11.708, 8.195], [12.47, 9.744, 4.508], [12.73, 6.649, 6.765], [0.673, 3.796, 10.035], [0.75, 13.895, 11.617], [10.234, 4.188, 0.42], [12.182, 12.162, 1.831], [7.925, 11.884, 0.873], [11.138, 8.126, 10.342], [0.72, 8.068, 13.927], [2.929, 10.774, 9.421], [10.076, 7.99, 0.487], [9.465, 3.674, 5.685], [1.285, 11.544, 4.437], [13.768, 6.251, 3.198], [13.837, 3.361, 13.247], [4.552, 12.606, 12.272], [8.276, 2.476, 11.582], [6.15, 3.621, 0.573]], "Se": [[3.313, 10.131, 6.928], [8.812, 2.635, 3.408], [14.098, 0.631, 0.777], [8.87, 3.77, 9.47], [13.71, 9.394, 11.958], [12.722, 8.977, 8.318], [10.427, 10.849, 3.239], [12.032, 3.88, 5.304], [5.769, 13.427, 1.546], [12.885, 8.189, 1.667], [1.449, 11.136, 1.852], [9.311, 7.045, 8.794], [7.323, 9.399, 2.96], [2.877, 6.51, 8.195], [10.784, 0.174, 1.597], [2.021, 6.326, 2.101], [1.13, 2.991, 3.858], [10.641, 11.05, 13.545], [0.637, 7.455, 5.467], [11.131, 7.5, 4.916], [7.567, 4.663, 12.837], [13.253, 12.526, 10.207], [13.396, 13.096, 4.21], [1.35, 14.119, 7.692], [4.261, 5.158, 13.85], [2.972, 1.779, 12.992], [9.383, 6.022, 2.066], [2.651, 7.313, 11.996], [7.896, 13.597, 13.003], [6.163, 5.989, 9.849], [0.653, 3.846, 7.468], [2.056, 11.836, 12.52], [5.21, 10.081, 12.11], [6.148, 5.624, 3.391], [6.219, 7.539, 6.392], [5.771, 1.963, 10.994], [7.693, 7.975, 13.346], [11.556, 2.487, 12.11]]}}, "structure_relaxed_by_dft": {"cubic_cell_side_angstrom": 14.248, "positions_angstrom": {"As": [[3.539, 1.995, 6.233], [7.426, 0.933, 7.948], [3.228, 13.645, 4.06], [4.297, 13.128, 9.663], [9.816, 1.283, 7.078], [8.285, 9.169, 8.503], [9.332, 9.929, 6.404], [3.719, 10.38, 1.944], [10.835, 6.296, 12.9], [7.684, 12.759, 8.65], [6.608, 0.386, 5.618], [9.312, 10.267, 10.477], [1.056, 8.126, 10.445], [6.244, 4.086, 6.566], [12.757, 4.206, 1.338], [4.93, 12.056, 3.306], [13.295, 6.064, 12.825], [4.287, 13.867, 6.326], [2.522, 0.597, 9.744], [9.966, 12.488, 9.678], [8.267, 12.158, 6.321], [11.827, 1.202, 8.555], [2.228, 4.476, 0.623], [13.606, 6.229, 10.4], [5.561, 2.46, 4.815], [4.939, 2.744, 8.146], [5.314, 1.413, 13.354], [3.755, 8.767, 3.866], [2.984, 2.874, 2.371], [10.281, 13.59, 5.62], [7.467, 10.358, 12.917]], "Sb": [[4.883, 8.0, 8.768], [4.486, 5.822, 5.445], [5.767, 9.911, 5.273], [11.686, 11.033, 7.022], [10.337, 13.396, 12.317], [13.512, 1.909, 6.583], [3.973, 4.632, 9.944], [8.825, 0.028, 3.475], [13.08, 1.98, 2.827], [2.463, 0.545, 1.085], [5.585, 7.718, 2.117], [11.734, 3.625, 9.717], [0.524, 11.775, 8.244], [12.62, 9.83, 4.541], [12.776, 6.67, 6.773], [0.575, 3.804, 10.105], [0.733, 14.046, 11.625], [10.218, 4.278, 0.437], [12.238, 12.275, 1.832], [8.021, 11.853, 0.921], [11.247, 8.322, 10.38], [0.719, 8.063, 13.922], [2.934, 10.834, 9.504], [10.093, 8.093, 0.576], [9.559, 3.67, 5.785], [1.342, 11.704, 4.445], [13.791, 6.383, 3.149], [13.777, 3.427, 13.288], [4.536, 12.688, 12.367], [8.292, 2.408, 11.503], [6.183, 3.66, 0.527]], "Se": [[3.345, 10.047, 7.05], [8.813, 2.659, 3.513], [14.146, 0.698, 0.762], [8.884, 3.68, 9.404], [13.877, 9.467, 11.952], [12.861, 9.027, 8.314], [10.546, 10.936, 3.309], [12.111, 3.923, 5.335], [5.783, 13.328, 1.491], [12.956, 8.361, 1.609], [1.482, 11.188, 1.894], [9.509, 7.106, 8.797], [7.396, 9.289, 3.146], [2.897, 6.376, 8.242], [10.834, 0.21, 1.618], [2.039, 6.401, 2.119], [1.127, 3.034, 3.821], [10.693, 11.194, 13.603], [0.633, 7.41, 5.474], [11.249, 7.589, 4.862], [7.619, 4.588, 12.815], [13.334, 12.611, 10.237], [13.479, 13.189, 4.242], [1.374, 14.186, 7.72], [4.295, 5.215, 13.888], [2.958, 1.861, 13.056], [9.387, 6.103, 2.11], [2.598, 7.259, 12.004], [7.929, 13.729, 13.268], [6.184, 6.0, 9.894], [0.75, 3.835, 7.522], [2.018, 12.001, 12.578], [5.086, 10.133, 12.501], [6.107, 5.511, 3.42], [6.258, 7.518, 6.487], [5.723, 1.942, 11.049], [7.735, 8.037, 13.465], [11.478, 2.644, 12.141]]}}, "run_times": ["melt and quench on a learned NEP in LAMMPS, and an anneal on PET-MAD-S 1.6, 6 runs (100 atoms): 667 to 708 s each on 4 vCPUs (Intel Xeon).", "r²SCAN+rVV10 relaxation in VASP, 6 runs (100 atoms): 598 to 1,773 s each on 16 vCPUs (AMD EPYC).", "r²SCAN response to a field in VASP, with no result: 9,590 s on 16 vCPUs (AMD EPYC).", "r²SCAN+rVV10 elastic constants in VASP, 6 runs (100 atoms): 840 to 1,458 s each on 16 vCPUs (AMD EPYC).", "HSE06 levels in VASP, 4 runs (100 atoms): 157 to 395 s each on 16 vCPUs (AMD EPYC).", "r²SCAN optical spectrum in VASP, 4 runs (100 atoms): 413 to 836 s each on 16 vCPUs (AMD EPYC, Intel Xeon).", "r²SCAN response to a field in VASP, 3 runs (100 atoms): 1,867 to 5,584 s each on 16 vCPUs (AMD EPYC, Intel Xeon).", "r²SCAN+rVV10 force constants in VASP, 3 runs (100 atoms): 607 to 735 s each on 16 vCPUs (AMD EPYC)."]}